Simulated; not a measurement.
{"formula": "Ca6MgRh2", "space_group": "Immm", "property": "orbital make-up of the electronic states", "method": {"name": "r²SCAN, with Löwdin's projections of the states", "program": "our DFT code", "known_error": "In our tests on 61 crystals, our DFT code and VASP agreed within 0.05 eV on a centre and 1 point on a share nine times in ten, but another choice of orbitals often changes a share by 10 to 60% of itself, and typically moves a centre by 0.1 eV, or by 0.3 for an early metal's d and 0.7 for a metal's p."}, "notes": ["Our DFT code projects the states on free atoms' orbitals, made orthogonal by Löwdin's method, and our own script averages over energy, so counts and shares are approximate."], "caution": "Some of these results are doubtful; see the notes after them.", "structure": {"cell": {"a": 9.814, "b": 9.805, "c": 11.012}, "sites": [["Ca", "8l", 0, 0.2071, 0.243], ["Ca", "8m", 0.3274, 0, 0.3396], ["Ca", "8n", 0.2948, 0.1781, 0], ["Mg", "2a", 0, 0, 0], ["Mg", "2c", 0.5, 0.5, 0], ["Rh", "4g", 0, 0.284, 0], ["Rh", "4j", 0.5, 0, 0.1253]], "relaxed_in": "r²SCAN", "starting_structure": "a calculated one from the Alexandria database"}, "values": {"filled_shells": null, "shares_at_the_fermi_level_percent": null}, "ground_state": {"method": "r²SCAN", "program": "our DFT code", "energy_above_hull_meV_per_atom": 28, "magnetic_order": "ferromagnetic", "kind_of_order_is_decided_in_this_method": false}, "notes_on_the_results": {"notes": ["A run for this analysis departs from the ground state's: a moment differs by 0.50 μB. So one of the two isn't converged, or they are in different states. For that reason its figures, which follow, don't count as the crystal's values. Filled states per atom, of the shells that this analysis covers, with their centre, and in brackets their mean energies around the 10% and the 90% mark: Rh 4d, 9.1 electrons at −1.80 eV (−2.37 to −1.00). Energies are from the Fermi level, and states are counted down to −12 eV. A shell may have gaps between its marks, and a little weight in a distant band can pull either one far out.", "A run for this analysis departs from the ground state's: a moment differs by 0.50 μB. So one of the two isn't converged, or they are in different states. For that reason its figures, which follow, don't count as the crystal's values. States at the Fermi level, per eV and per atom of each element: Ca 3d 0.437 and Rh 4d 0.369. So the states there are 48% Ca 3d, 13% Rh 4d and 39% in other orbitals. The d shell of Ca is wide enough to take in part of its neighbours' states, so its share can be too high. All the states, of both spins, per eV and atom: 0.612 at the Fermi level. Below it they average 0.635 over 0.3 eV and 0.716 over 1.5 eV, and above it 0.640 and 0.785. Within 1.5 eV of the Fermi level, and averaged over about 0.1 eV, that density is highest (1.44) at the lower end of that range. It is lowest (0.47) at −0.70 eV.", "The remaining notes are on the crystal's structure and ground state.", "The magnetic order is undecided, since a rougher run with opposed spins, which are slight within the atomic spheres, ended near or below parallel spins and wasn't followed up. DFT often gives a metal weak moments that the real one lacks, so this one's may not be real."]}, "run_times": {"this_property": ["Our DFT code, r²SCAN single point with density of states, 6 runs (18 atoms, 10×10×10 k-mesh for the density of states, spin-polarised): from 4.2 min (5×5×5 k-mesh) to 10 min (8×8×8 k-mesh) on 16 vCPUs (AMD EPYC), summing to 40 min.", "Our DFT code, r²SCAN single point with density of states, 2 runs (18 atoms, 8×8×8 k-mesh, 10×10×10 k-mesh for the density of states, spin-polarised): 8.8 min each on 32 vCPUs (Intel Xeon).", "Together these used 20 vCPU-hours.", "Of these, the runs added for the analysis of the shells (methods run: r²SCAN) used 9.7 vCPU-hours.", "Of these, the runs added for the analysis of the Fermi level (methods run: r²SCAN) used 10 vCPU-hours.", "A calculation may also rest on runs that weren't added for it."]}}